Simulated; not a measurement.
{"formula": "Nb4H3S8", "space_group": "P-6m2", "property": "effective masses", "method": {"name": "r²SCAN+rVV10 without spin–orbit coupling or phonons, as the bare bands' conductivity masses, averaged over each edge's carriers at 300 K", "program": "The DFT code and BoltzTraP2 26.3.1"}, "notes": ["A carrier's mass is the harmonic mean over directions.", "The distance to the next band is the least at one k-point, among the states within 0.1 eV of the edge.", "The masses are averaged over magnetic domains.", "The moments are held in their order, which a real crystal may have lost at 300 K. Another order, even of nearly the same energy, can halve or double a heavy mass.", "Values are capped at 50 mₑ. A heavier mass is only rough, and the interpolation's noise can make it far too light.", "The magnetic cell is 4 times as large as the crystal's primitive cell. That folds the bands, so the next band can be the same one, brought from another wavevector.", "The remaining notes are on the crystal's structure and ground state.", "r²SCAN+rVV10 can choose the wrong magnetic order, or give one to a crystal that really has none."], "caution": "Some of these results are doubtful; see the notes after them.", "structure": {"cell": {"a": 3.33, "c": 25.222}, "sites": [["Nb", "1a", 0, 0, 0], ["Nb", "1b", 0, 0, 0.5], ["Nb", "2h", "1/3", "2/3", 0.2514], ["H", "1e", "2/3", "1/3", 0], ["H", "2i", "2/3", "1/3", 0.2515], ["S", "2g", 0, 0, 0.1867], ["S", "2g", 0, 0, 0.3162], ["S", "2h", "1/3", "2/3", 0.0648], ["S", "2h", "1/3", "2/3", 0.438]], "relaxed_in": "r²SCAN+rVV10", "starting_structure": "a calculated one from the Materials Project"}, "values": {"electron_mass_mₑ": 3.3, "electron_masses_by_direction_mₑ": {"in the ab plane": 2.2, "along c": "over 50"}, "electron_density_of_states_mass_mₑ": 3.6, "effective_density_of_conduction_states_at_300_K_per_cm3": 1.7e+20, "distance_to_the_next_conduction_band_of_its_spin_eV": 0.08, "hole_mass_mₑ": 4.9, "hole_masses_by_direction_mₑ": {"in the ab plane": 3.3, "along c": "over 50"}, "hole_density_of_states_mass_mₑ": 5.2, "effective_density_of_valence_states_at_300_K_per_cm3": 2.9e+20, "distance_to_the_next_valence_band_of_its_spin_eV": 0.12}, "ground_state": {"method": "r²SCAN+rVV10", "program": "dft", "energy_above_hull_meV_per_atom": 6, "magnetic_order": "antiferromagnetic"}, "notes_on_the_results": {"notes": ["Electrons: 2.23 mₑ in the ab plane and over 36000 along c, with a harmonic mean of 3.35. Their density-of-states mass, with all bands and valleys, is 3.57 mₑ. At the edge's own wavevector, the next band of its spin lies 0.43 eV higher. Among the states within 0.1 eV of the edge, that vertical distance falls to about 0.08 eV.", "Holes: 3.27 mₑ in the ab plane and over 2100 along c, with a harmonic mean of 4.90. Their density-of-states mass, with all bands and valleys, is 5.16 mₑ. At the edge's own wavevector, the next band of its spin lies 0.27 eV lower. Among the states within 0.1 eV of the edge, that vertical distance falls to about 0.12 eV.", "The gap of these bands, 0.26 eV, is well under HSE06's, 0.65, but HSE06 can overstate the gaps of such compounds, so either may be the nearer.", "The real crystal may be a metal, without these band edges.", "The remaining notes are on the crystal's structure and ground state.", "In its magnetic order, a distortion shifts atoms by up to 0.02 Å, which is averaged out in the structure that is given.", "Calculated moments can open a gap as narrow as this crystal's in one that is really a metal, as r²SCAN's do in TaSe₂, though a real gap may also be wider."], "on_the_method": {"known_error": "We have no test on magnets or on bands as narrow as its electrons' and holes', whose masses depend strongly on the functional, and whose real carriers often hop as small polarons."}}, "run_times": {"this_property": ["r²SCAN+rVV10 single point with band energies, 10 runs (60 atoms, 128 k-points, spin-polarised): from 4.1 min (bands at 14 k-points) to 16 min (bands at 160 k-points) on 16 vCPUs (Intel Xeon), summing to 96 min.", "BoltzTraP2, band interpolation and Boltzmann transport (60 atoms, 18 bands, 383 irreducible k-points): 6 s on 4 vCPUs (AMD EPYC).", "Together these used 26 vCPU-hours."]}}